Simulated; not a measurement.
{"material": "amorphous Hf₀.₆Sc₀.₄O₁.₈ on monolayer WSe₂", "family": "amorphous insulators on monolayer channels", "design": {"channel": "WSe2", "host": "Hf", "guest": "Sc", "share": 0.4, "nitrogen": 0}, "what": "one periodic stack of amorphous Hf₀.₆Sc₀.₄O₁.₈ and monolayer WSe₂, with two interfaces", "formula": "Hf27Sc18W12H8O85Se24", "method": "A stack is periodic, with one perfect trigonal prismatic sheet of 12 formula units between the two faces of a film of the insulator. The film was melted and quenched alone by the learned potential PET-MAD, with every mass set to 25 u, and four hydrogens on each face, which extra anions balance (two H₂O in an oxide). Restraints kept it within 21 Å, the anions apart, and each hydrogen on an anion near its face. That potential, with D3's dispersion, laid the sheet on the film and set the stack's height. Then r²SCAN+rVV10 relaxed its atoms for up to about eight steps at Γ, and r²SCAN at one other k-point lined up the sheet and the film's middle by the potentials at their atoms. The insulator's edges are medians over 6 cells of the glass alone, which PET-MAD quenched and r²SCAN relaxed. They are from PBE0 with 1/ε∞ of exact exchange, in one snapshot of PET-MAD's zero-point and 300 K vibrations. The sheet is cut from the 2H crystal, as r²SCAN+rVV10 relaxes that. Its edges are the free sheet's in HSE06, each moved as spin–orbit coupling moves r²SCAN's. The code is our DFT code, but for the crystal, the spin–orbit shifts and the glass's ε∞, which are VASP's.", "check_against_measurements": {"summary": "This method failed its check, against 20 barriers for holes by photoemission on MoS₂ and WS₂ of one or more layers. A change of insulator was 1.31 eV off (root mean square), where 0.5 was allowed and predicting no change gives 1.28. The values were 1.0 eV off, and the worst, one each of TiO₂ and ZnO, 2.5 eV. Three changes of channel on silica were 0.95 eV off, against 0.57. Six conduction edges by internal photoemission were from 0.4 eV too low to 1.4 eV too high. These figures are from before hydrogen was tethered to the anions in the melt. The channel's gap, which the barrier for electrons subtracts, is unchecked, as are the density, the permittivity and the bonds.", "properties": {}}, "caveats": ["The barriers rest on the dipoles of the film's faces, which the potential and the assumed amount of hydrogen set, and the standard errors leave that out. The potential feels no long-range field, and nothing keeps a film unpolarised. So a stack's barriers are for the film's middle, between faces whose own can differ by 2 eV. An insulator that is grown on a sheet may meet it quite differently, and its screening of the sheet's gap isn't included.", "A stack has a gap if r²SCAN gives it over 0.3 eV at its one k-point. The others are averaged in, and the mean is unsound if they are the majority.", "By our own rule, a cell is partly crystallised if its cations' strongest Bragg peak is over half a perfect crystal's. Glassy ones have 0.15 to 0.4 of it, and some lie between.", "The hybrid's gaps of these glasses can miss those of real films by about 2 eV either way. Silica's is 9.9 eV against a measured 8.9 (Afanas'ev and Stesmans, 2000).", "The quick quench leaves defects in some films, such as molecules of water, or silicon with under four anions."], "this_stack": {"electron_barrier_ev": 1.97, "hole_barrier_ev": 2.342, "r2scan_gap_at_one_k_point_ev": 2.231}, "mean_of_all_stacks": {"electron_barrier_ev": 1.854, "hole_barrier_ev": 2.458, "percent_with_a_gap": 100.0}, "partly_crystallised": false, "strongest_bragg_peak_of_the_cations": 0.348, "closest_pair_across_without_hydrogen": {"atoms": "Se–O", "angstrom": 2.83}, "hydrogens_on_no_anion": 0, "quench_ps": 14.1, "structure_from_learned_potential": {"lattice_angstrom": [[11.424, 0.0, 0.0], [-5.712, 9.894, 0.0], [0.0, 0.0, 24.13]], "sites_fractional": [["W", 0.1443, 0.654, 0.0583], ["Se", 0.8132, 0.3217, 0.989], ["Se", 0.8114, 0.3201, 0.1274], ["W", 0.3108, 0.9872, 0.0577], ["Se", 0.9783, 0.6537, 0.9892], ["Se", 0.9783, 0.6549, 0.1275], ["W", 0.143, 0.1528, 0.0588], ["Se", 0.8112, 0.8206, 0.9888], ["Se", 0.8087, 0.8201, 0.1245], ["W", 0.3109, 0.4881, 0.0584], ["Se", 0.9793, 0.1551, 0.9888], ["Se", 0.977, 0.1538, 0.1275], ["W", 0.4777, 0.8216, 0.0584], ["Se", 0.1448, 0.4877, 0.9894], ["Se", 0.1447, 0.4877, 0.1274], ["W", 0.4786, 0.3208, 0.058], ["Se", 0.1438, 0.9876, 0.9893], ["Se", 0.1446, 0.9867, 0.1273], ["W", 0.643, 0.653, 0.0574], ["Se", 0.3092, 0.3191, 0.9907], ["Se", 0.3119, 0.321, 0.127], ["W", 0.8122, 0.9894, 0.0575], ["Se", 0.4768, 0.6553, 0.9899], ["Se", 0.4782, 0.6546, 0.1271], ["W", 0.6462, 0.1549, 0.0577], ["Se", 0.3105, 0.8202, 0.9891], ["Se", 0.3111, 0.8216, 0.127], ["W", 0.813, 0.4871, 0.0586], ["Se", 0.4787, 0.154, 0.9886], ["Se", 0.4783, 0.154, 0.1267], ["W", 0.9785, 0.8209, 0.0578], ["Se", 0.6473, 0.487, 0.99], ["Se", 0.6446, 0.4876, 0.1269], ["W", 0.9781, 0.3206, 0.0583], ["Se", 0.6452, 0.9875, 0.9891], ["Se", 0.6453, 0.9885, 0.1267], ["O", 0.5487, 0.2618, 0.5256], ["O", 0.8701, 0.5668, 0.8124], ["Sc", 0.4592, 0.2714, 0.4493], ["Hf", 0.5527, 0.6898, 0.7664], ["O", 0.4882, 0.0957, 0.7799], ["Hf", 0.7972, 0.3491, 0.3771], ["Hf", 0.9852, 0.3814, 0.5005], ["O", 0.9584, 0.9878, 0.3412], ["O", 0.7575, 0.7727, 0.7698], ["Hf", 0.0856, 0.6741, 0.5828], ["O", 0.4544, 0.1428, 0.668], ["O", 0.4073, 0.7056, 0.8041], ["O", 0.7605, 0.0103, 0.3119], ["O", 0.7322, 0.1488, 0.394], ["O", 0.1277, 0.2163, 0.3742], ["Hf", 0.1195, 0.5382, 0.3501], ["O", 0.6092, 0.7149, 0.3834], ["Hf", 0.9563, 0.0742, 0.5025], ["O", 0.6542, 0.4251, 0.61], ["O", 0.8667, 0.6589, 0.6873], ["Sc", 0.0596, 0.4049, 0.6878], ["Sc", 0.5583, 0.552, 0.6306], ["O", 0.8492, 0.6798, 0.4414], ["O", 0.9599, 0.9487, 0.6826], ["O", 0.3385, 0.0477, 0.5711], ["Sc", 0.799, 0.7282, 0.5157], ["O", 0.8346, 0.2899, 0.6756], ["O", 0.4008, 0.8572, 0.6973], ["Sc", 0.6191, 0.0634, 0.3259], ["O", 0.9083, 0.8576, 0.2441], ["O", 0.6292, 0.9067, 0.7683], ["Sc", 0.0429, 0.2697, 0.8066], ["Sc", 0.2519, 0.702, 0.471], ["O", 0.9752, 0.9074, 0.5356], ["O", 0.3685, 0.071, 0.4642], ["O", 0.2422, 0.7909, 0.8038], ["O", 0.4654, 0.3779, 0.6774], ["O", 0.1766, 0.7326, 0.3948], ["Sc", 0.7352, 0.4274, 0.5308], ["O", 0.8133, 0.6946, 0.341], ["Sc", 0.4954, 0.0559, 0.5252], ["O", 0.9981, 0.2434, 0.5524], ["O", 0.5904, 0.7246, 0.2729], ["O", 0.2783, 0.4951, 0.352], ["O", 0.7318, 0.7347, 0.6018], ["O", 0.2677, 0.6856, 0.2993], ["O", 0.9981, 0.4248, 0.7752], ["O", 0.9639, 0.3334, 0.3447], ["Hf", 0.4793, 0.1416, 0.8597], ["O", 0.9995, 0.2075, 0.654], ["O", 0.4275, 0.4341, 0.4343], ["O", 0.0118, 0.5405, 0.6451], ["O", 0.8163, 0.9836, 0.4372], ["Hf", 0.7997, 0.3698, 0.7992], ["Hf", 0.8202, 0.1652, 0.612], ["Sc", 0.3117, 0.8578, 0.3346], ["Hf", 0.1796, 0.0659, 0.8166], ["O", 0.5085, 0.9751, 0.8645], ["O", 0.4831, 0.4983, 0.7826], ["O", 0.8065, 0.0095, 0.5549], ["O", 0.2174, 0.4658, 0.6277], ["Sc", 0.641, 0.8679, 0.5904], ["O", 0.2044, 0.4532, 0.8427], ["Hf", 0.4636, 0.5635, 0.5083], ["O", 0.9966, 0.2406, 0.4488], ["O", 0.1172, 0.8429, 0.6296], ["O", 0.684, 0.3679, 0.7368], ["O", 0.6673, 0.3, 0.8611], ["O", 0.3562, 0.1945, 0.3773], ["O", 0.8321, 0.2016, 0.8179], ["O", 0.4257, 0.4152, 0.5705], ["Hf", 0.9092, 0.1298, 0.373], ["Sc", 0.1938, 0.5918, 0.7956], ["Hf", 0.3413, 0.6581, 0.6515], ["O", 0.5146, 0.6666, 0.6868], ["O", 0.1665, 0.1549, 0.5042], ["Sc", 0.4465, 0.6755, 0.3271], ["O", 0.1622, 0.3224, 0.7387], ["Hf", 0.4498, 0.8985, 0.7773], ["Hf", 0.593, 0.8516, 0.4385], ["O", 0.4904, 0.8641, 0.3618], ["Hf", 0.1638, 0.0711, 0.35], ["O", 0.6705, 0.263, 0.3115], ["O", 0.7382, 0.9832, 0.6588], ["O", 0.8916, 0.6378, 0.5641], ["O", 0.2215, 0.5882, 0.7171], ["Sc", 0.8104, 0.9695, 0.7317], ["O", 0.28, 0.0293, 0.8735], ["O", 0.128, 0.4992, 0.4307], ["Hf", 0.8954, 0.7177, 0.7675], ["O", 0.1643, 0.2138, 0.8533], ["Hf", 0.6581, 0.5674, 0.398], ["O", 0.2544, 0.1177, 0.7389], ["Hf", 0.4399, 0.2534, 0.6045], ["O", 0.055, 0.869, 0.7994], ["Hf", 0.7769, 0.8358, 0.303], ["Hf", 0.2268, 0.384, 0.4226], ["O", 0.1183, 0.5615, 0.5289], ["Sc", 0.3248, 0.9403, 0.6434], ["O", 0.4765, 0.489, 0.8993], ["Hf", 0.9262, 0.809, 0.6291], ["Hf", 0.1897, 0.9858, 0.5004], ["O", 0.6358, 0.5373, 0.4932], ["O", 0.2366, 0.1936, 0.6252], ["O", 0.8346, 0.3362, 0.5638], ["Sc", 0.4816, 0.2453, 0.3147], ["O", 0.1089, 0.9385, 0.4184], ["O", 0.6404, 0.7673, 0.5024], ["O", 0.6084, 0.042, 0.5852], ["O", 0.9903, 0.0826, 0.7716], ["O", 0.4764, 0.9017, 0.4807], ["O", 0.4057, 0.2546, 0.8191], ["O", 0.2773, 0.1608, 0.277], ["O", 0.1181, 0.869, 0.3139], ["O", 0.4057, 0.663, 0.4527], ["O", 0.4709, 0.6615, 0.5846], ["O", 0.8413, 0.4002, 0.4605], ["O", 0.4346, 0.0413, 0.3068], ["O", 0.2925, 0.7676, 0.6012], ["Hf", 0.118, 0.1537, 0.6953], ["O", 0.9427, 0.5506, 0.3557], ["Sc", 0.2013, 0.3204, 0.5766], ["Hf", 0.3455, 0.3981, 0.8398], ["O", 0.5549, 0.4652, 0.3213], ["O", 0.6303, 0.3723, 0.4027], ["Hf", 0.9907, 0.7422, 0.3836], ["Sc", 0.8089, 0.4454, 0.6593], ["O", 0.2522, 0.4311, 0.5055], ["O", 0.1632, 0.8, 0.5095], ["Hf", 0.4732, 0.2583, 0.7354], ["H", 0.5739, 0.527, 0.2907], ["H", 0.0655, 0.856, 0.28], ["H", 0.2505, 0.1253, 0.2401], ["H", 0.8793, 0.8093, 0.2095], ["H", 0.762, 0.1244, 0.8371], ["H", 0.1796, 0.8255, 0.8076], ["H", 0.4763, 0.9102, 0.8942], ["H", 0.5676, 0.5099, 0.8914]]}, "structure_after_r2scan": {"lattice_angstrom": [[11.424, 0.0, 0.0], [-5.712, 9.894, 0.0], [0.0, 0.0, 24.13]], "sites_fractional": [["W", 0.1132, 0.6038, 0.067], ["Se", 0.7813, 0.2709, 0.9979], ["Se", 0.7801, 0.2693, 0.137], ["W", 0.2798, 0.9371, 0.0657], ["Se", 0.9463, 0.6026, 0.9977], ["Se", 0.9475, 0.6047, 0.1366], ["W", 0.112, 0.1022, 0.067], ["Se", 0.7789, 0.7697, 0.9973], ["Se", 0.7759, 0.7676, 0.1337], ["W", 0.2794, 0.4371, 0.0666], ["Se", 0.9466, 0.1039, 0.9975], ["Se", 0.9461, 0.1026, 0.1366], ["W", 0.4464, 0.7704, 0.0672], ["Se", 0.1123, 0.4365, 0.9977], ["Se", 0.1134, 0.4373, 0.1363], ["W", 0.4462, 0.2703, 0.0665], ["Se", 0.1123, 0.9368, 0.9969], ["Se", 0.1142, 0.9363, 0.1357], ["W", 0.6103, 0.6016, 0.0662], ["Se", 0.2773, 0.2684, 0.998], ["Se", 0.2794, 0.2703, 0.1358], ["W", 0.7797, 0.9377, 0.0667], ["Se", 0.4449, 0.6046, 0.9975], ["Se", 0.4454, 0.6029, 0.1363], ["W", 0.6142, 0.1042, 0.0669], ["Se", 0.28, 0.7695, 0.9972], ["Se", 0.28, 0.7716, 0.1359], ["W", 0.7816, 0.4367, 0.068], ["Se", 0.4486, 0.1053, 0.9968], ["Se", 0.446, 0.1034, 0.1354], ["W", 0.9467, 0.7699, 0.0664], ["Se", 0.6168, 0.4363, 0.999], ["Se", 0.6122, 0.4364, 0.1363], ["W", 0.9465, 0.2697, 0.0674], ["Se", 0.6132, 0.937, 0.9977], ["Se", 0.6134, 0.9372, 0.1365], ["O", 0.5579, 0.2796, 0.5237], ["O", 0.8763, 0.5714, 0.8139], ["Sc", 0.4633, 0.2884, 0.4484], ["Hf", 0.561, 0.7046, 0.7677], ["O", 0.4976, 0.107, 0.7773], ["Hf", 0.8011, 0.3643, 0.3741], ["Hf", 0.9962, 0.4019, 0.4958], ["O", 0.9579, 0.993, 0.3456], ["O", 0.7663, 0.7875, 0.7691], ["Hf", 0.0992, 0.6935, 0.5798], ["O", 0.4723, 0.1577, 0.6615], ["O", 0.4156, 0.7209, 0.8054], ["O", 0.7676, 0.0272, 0.3095], ["O", 0.7353, 0.1645, 0.391], ["O", 0.1287, 0.232, 0.3665], ["Hf", 0.1255, 0.5499, 0.3475], ["O", 0.6236, 0.7385, 0.3802], ["Hf", 0.9706, 0.0923, 0.4977], ["O", 0.6631, 0.4433, 0.6078], ["O", 0.8707, 0.6629, 0.6904], ["Sc", 0.0781, 0.4228, 0.6861], ["Sc", 0.5657, 0.565, 0.6296], ["O", 0.8557, 0.6953, 0.438], ["O", 0.9628, 0.9622, 0.6775], ["O", 0.3502, 0.0616, 0.5675], ["Sc", 0.8119, 0.7507, 0.5128], ["O", 0.8563, 0.3015, 0.6738], ["O", 0.407, 0.8741, 0.6961], ["Sc", 0.6233, 0.0792, 0.3228], ["O", 0.9161, 0.873, 0.2451], ["O", 0.6352, 0.9187, 0.7669], ["Sc", 0.0517, 0.2797, 0.8035], ["Sc", 0.2628, 0.7201, 0.4669], ["O", 0.9937, 0.9258, 0.5159], ["O", 0.386, 0.0899, 0.4592], ["O", 0.2479, 0.8019, 0.8022], ["O", 0.4728, 0.3897, 0.6765], ["O", 0.1828, 0.7442, 0.3913], ["Sc", 0.7441, 0.4476, 0.5287], ["O", 0.815, 0.7016, 0.3373], ["Sc", 0.5055, 0.0716, 0.5204], ["O", 0.003, 0.2619, 0.5461], ["O", 0.5961, 0.7388, 0.2704], ["O", 0.285, 0.5084, 0.351], ["O", 0.7407, 0.7464, 0.6001], ["O", 0.2738, 0.698, 0.2966], ["O", 0.0096, 0.4362, 0.7731], ["O", 0.9665, 0.3479, 0.3415], ["Hf", 0.4836, 0.154, 0.8559], ["O", 0.0314, 0.2362, 0.6445], ["O", 0.4397, 0.4564, 0.4328], ["O", 0.0274, 0.5616, 0.6435], ["O", 0.8188, 0.0054, 0.4375], ["Hf", 0.8071, 0.3769, 0.7964], ["Hf", 0.8399, 0.1822, 0.6077], ["Sc", 0.3147, 0.8707, 0.3321], ["Hf", 0.1866, 0.0744, 0.8109], ["O", 0.5139, 0.9893, 0.8638], ["O", 0.5071, 0.5251, 0.7956], ["O", 0.849, 0.0183, 0.5616], ["O", 0.2327, 0.4925, 0.6249], ["Sc", 0.6631, 0.8878, 0.5859], ["O", 0.2146, 0.461, 0.841], ["Hf", 0.4716, 0.582, 0.5074], ["O", 0.007, 0.2591, 0.4444], ["O", 0.1216, 0.86, 0.6266], ["O", 0.6945, 0.3734, 0.7328], ["O", 0.6715, 0.3091, 0.8574], ["O", 0.3542, 0.2179, 0.3772], ["O", 0.8395, 0.2091, 0.8138], ["O", 0.4336, 0.4331, 0.5691], ["Hf", 0.914, 0.1456, 0.3703], ["Sc", 0.2028, 0.6026, 0.7959], ["Hf", 0.3568, 0.6819, 0.6513], ["O", 0.5209, 0.6733, 0.6884], ["O", 0.1845, 0.1783, 0.4916], ["Sc", 0.4507, 0.6883, 0.3244], ["O", 0.174, 0.3308, 0.7354], ["Hf", 0.4558, 0.9093, 0.7764], ["Hf", 0.5981, 0.8681, 0.4358], ["O", 0.4955, 0.8782, 0.3585], ["Hf", 0.168, 0.0856, 0.3469], ["O", 0.6743, 0.2798, 0.3088], ["O", 0.7457, 0.0051, 0.6572], ["O", 0.9046, 0.6607, 0.5629], ["O", 0.238, 0.6024, 0.7174], ["Sc", 0.8162, 0.9811, 0.7294], ["O", 0.2846, 0.0416, 0.8699], ["O", 0.136, 0.5118, 0.428], ["Hf", 0.8957, 0.721, 0.7703], ["O", 0.1663, 0.2169, 0.8494], ["Hf", 0.6625, 0.5828, 0.3963], ["O", 0.2595, 0.1151, 0.7307], ["Hf", 0.4492, 0.2691, 0.6003], ["O", 0.0584, 0.8762, 0.7959], ["Hf", 0.7792, 0.8487, 0.3034], ["Hf", 0.2337, 0.3925, 0.4205], ["O", 0.1286, 0.5802, 0.5256], ["Sc", 0.3254, 0.957, 0.6427], ["O", 0.4554, 0.4314, 0.9091], ["Hf", 0.9252, 0.805, 0.6333], ["Hf", 0.2006, 0.0011, 0.4932], ["O", 0.6457, 0.5582, 0.4923], ["O", 0.248, 0.2072, 0.6197], ["O", 0.8479, 0.3658, 0.5666], ["Sc", 0.4862, 0.2647, 0.3158], ["O", 0.1299, 0.9517, 0.4118], ["O", 0.6501, 0.7896, 0.5014], ["O", 0.6456, 0.0638, 0.5694], ["O", 0.999, 0.0944, 0.766], ["O", 0.4726, 0.9108, 0.4761], ["O", 0.4049, 0.2596, 0.8101], ["O", 0.2867, 0.1725, 0.2747], ["O", 0.1208, 0.8826, 0.3092], ["O", 0.4166, 0.6788, 0.4495], ["O", 0.4846, 0.6837, 0.5844], ["O", 0.8456, 0.4129, 0.4587], ["O", 0.4377, 0.0595, 0.3093], ["O", 0.3028, 0.7892, 0.6006], ["Hf", 0.1262, 0.1615, 0.6906], ["O", 0.9488, 0.5644, 0.3541], ["Sc", 0.2069, 0.3404, 0.5773], ["Hf", 0.3509, 0.3998, 0.8406], ["O", 0.554, 0.4825, 0.32], ["O", 0.6325, 0.3865, 0.3999], ["Hf", 0.994, 0.7553, 0.3787], ["Sc", 0.8241, 0.4501, 0.6521], ["O", 0.2604, 0.4474, 0.5036], ["O", 0.1775, 0.8187, 0.5067], ["Hf", 0.4849, 0.2647, 0.7299], ["H", 0.5784, 0.543, 0.2885], ["H", 0.0638, 0.8715, 0.2766], ["H", 0.2756, 0.1169, 0.2428], ["H", 0.888, 0.8047, 0.2169], ["H", 0.7692, 0.1307, 0.8324], ["H", 0.1829, 0.8337, 0.8051], ["H", 0.4777, 0.9222, 0.8925], ["H", 0.5517, 0.4806, 0.9027]]}, "definitions": "The barrier for holes is the channel's valence edge less the insulator's, and that for electrons is the insulator's conduction edge less the channel's. By our own rule, the glass's valence edge passes over one filled level for every 20 anions, which in oxides usually puts it 0.2 to 0.7 eV under the highest, and with nitrogen can put it further. Its conduction edge passes over up to as many empty levels that are spread over fewer than ten atoms.", "run_times": ["r²SCAN and HSE06 on the channel in our DFT code, 2 runs (3 to 12 atoms): 24 to 45 s each on 16 vCPUs (AMD EPYC, Intel Xeon).", "melt, quench and vibrations of the glass with PET-MAD, 6 runs (98 atoms): 1,134 to 1,281 s each on 4 vCPUs (Intel Xeon).", "r²SCAN relaxation of the glass in our DFT code, 6 runs (98 atoms): 154 to 332 s each on 16 vCPUs (AMD EPYC, Intel Xeon).", "levels of the glass in our DFT code, once with HSE06 and twice with dielectric-dependent PBE0, 6 runs (98 atoms): 350 to 711 s each on 16 vCPUs (AMD EPYC, Intel Xeon).", "melt and quench of the film with PET-MAD, 16 runs (138 atoms): 1,735 to 2,803 s each on 4 vCPUs (AMD EPYC).", "relaxation of the sheet on the film with PET-MAD and D3, 16 runs (174 atoms): 469 to 743 s each on 4 vCPUs (AMD EPYC).", "r²SCAN+rVV10 relaxation of the stack in our DFT code, 16 runs (174 atoms): 105 to 289 s each on 16 vCPUs (AMD EPYC, Intel Xeon)."]}